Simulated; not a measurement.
{"formula": "FeRuSi2", "space_group": "P4/mmm", "property": "Bader charges", "method": {"name": "r²SCAN, with Bader's analysis of the density", "program": "our DFT code", "known_error": "In our tests on over 100 crystals, our DFT code's and VASP's mean charges of an element differed by 0.01 e in the median, and by about 0.3 e at most, in perchlorates, where our DFT code's match a calculation with all the electrons."}, "notes": ["A Bader charge is not an oxidation state: in a salt it's usually smaller, and in an alloy it also counts how the atoms share the space.", "Our own script averages the atoms' charges, and gives any maximum of the density on a bond between two like atoms of a non-metal or metalloid to those atoms.", "Electrons between the atoms, as in an electride, count as an atom's unless the density has a maximum there.", "The remaining notes are on the crystal's structure and ground state.", "r²SCAN puts the magnetic metals Cr, Fe and Co too low in energy beside many of their compounds, so one that has been made can seem unstable, most of all where that element is among its competing phases.", "r²SCAN can give a metal moments that are too large, or that the real one lacks, and can choose the wrong order."], "caution": "The crystal's structure or ground state is in some doubt; see the notes after the results.", "values": {"mean_charges_e": {"Fe": -0.36, "Ru": -0.86, "Si": 0.61}, "mean_basin_volumes_Å3": {"Fe": 10.9, "Ru": 14.8, "Si": 9.8}}, "structure": {"cell": {"a": 2.839, "c": 5.633}, "sites": [["Fe", "1a", 0, 0, 0], ["Ru", "1b", 0, 0, 0.5], ["Si", "2h", 0.5, 0.5, 0.2353]], "relaxed_in": "r²SCAN", "starting_structure": "a calculated one from the Alexandria database"}, "ground_state": {"method": "r²SCAN", "program": "our DFT code", "energy_above_hull_meV_per_atom": 60, "magnetic_order": "antiferromagnetic"}, "notes_on_the_results": {"notes": ["The remaining notes are on the crystal's structure and ground state.", "In its magnetic order, a distortion strains the crystal by up to 0.5%, which is averaged out in the structure that is given."]}, "run_times": {"this_property": ["Our DFT code, r²SCAN single point with Bader charges (8 atoms, 980 k-points, spin-polarised): 29 s on 16 vCPUs (AMD EPYC)."]}}